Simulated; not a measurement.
{"formula": "Ta4BTe8", "space_group": "Pbam", "property": "optical response and colour of a metal", "method": {"name": "r²SCAN+rVV10", "program": "dft", "known_error": "In our tests on 21 metals, its reflectance near 633 nm missed the measured one by 4 percentage points in the median, but by 19 to 28 in copper, TiN and AuAl₂, and in an earlier test by 38 in VN."}, "notes": ["The spectrum is that of independent particles, without local fields or spin–orbit coupling. The free electrons' damping isn't calculated, but taken as 0.1 eV. The transitions between bands are smeared by 0.1 eV, and their lifetimes, which would smooth peaks and dips, are left out.", "A reflectance is a flat surface's at normal incidence, and the colour is that of its mirror reflection in daylight. They and ε are means over polarisations. The film is free-standing and has that mean ε, and the sunlight is AM1.5G. The sphere is far smaller than the wavelength, and a value for a range is a mean over photon energy. The dip is the lowest clear local minimum from 390 to 750 nm, and its place is only rough.", "The lowest plasmon is taken as the first energy at which ε₁ rises through zero with an ε₂ under 2, or under 5 if that zero is sharp. The strongest peak of energy loss can lie far higher. Over 8 eV ε₁ often grazes zero, so the plasmon can be many eV wide, and another zero could have counted. Its energy hasn't been tested against measurement."], "structure": {"cell": {"a": 11.26, "b": 16.856, "c": 3.601}, "sites": [["Ta", "4g", 0.1614, 0.0746, 0], ["Ta", "4h", 0.0752, 0.9289, 0.5], ["B", "2a", 0, 0, 0], ["Te", "4g", 0.1209, 0.6721, 0], ["Te", "4g", 0.2053, 0.8278, 0], ["Te", "4h", 0.0908, 0.1902, 0.5], ["Te", "4h", 0.1926, 0.4934, 0.5]], "relaxed_in": "r²SCAN+rVV10", "starting_structure": "a measured one from the Crystallography Open Database"}, "values": {"unscreened_plasma_energy_of_free_electrons_eV": 1.9, "least_unscreened_plasma_energy_over_polarisations_eV": 0.8, "polarisation_of_plasmon_and_onset": "along c", "lowest_plasmon_eV": 19.48, "interband_onset_eV": null, "reflectance_percent": {"450 nm": 41, "550 nm": 39, "633 nm": 37, "650 nm": 37}, "permittivity_at_633_nm": {"ε1": 10, "ε2": 8.9}, "dip_in_reflectance": {"wavelength_nm": 650, "reflectance_percent": 37}, "interband_ε2": {"0.5 eV": 21, "0.75 eV": 19, "1 eV": 13, "1.25 eV": 14, "1.5 eV": 11, "2 eV": 9.1, "3 eV": 14, "5 eV": 8.6}, "colour_CIELAB": {"L*": 69, "a*": -1, "b*": -2, "C*": 2}, "sunlight_absorbed_by_an_opaque_piece_percent": 58, "daylight_through_a_10_nm_film_percent": 37, "width_of_hyperbolic_range_eV": 0.0, "absorption_of_a_small_sphere_in_water_um2_per_um3": {"400 to 700 nm": 11, "700 to 1350 nm": 5.2}, "mean_interband_ε2_from_800_to_2500_nm": 15}, "ground_state": {"method": "r²SCAN+rVV10", "program": "dft", "energy_above_hull_meV_per_atom": 0, "magnetic_order": "none"}, "notes_on_the_results": {"notes": ["The free electrons' plasma energy is 1.90 eV (0.8 along a, 1.0 along b and 3.0 along c). The plasmon is given for light polarised along c, where the crystal conducts best. That polarisation's ε₁ first rises through zero at 0.64 eV, but with an ε₂ of 34 that is too damped to count as a plasmon. The lowest zero that is sharp, or has little loss, is the plasmon at 19.48 eV.", "Up to 8 eV, the mean ε₂ of the transitions between bands has a local peak of 15 at 3.3 eV. For light polarised along c, the ε₂ of the transitions between bands is already over 1 at 0.3 eV, the lowest energy that is looked at, so no onset is given. A clear window, in which it stays under 1 just above the plasmon, is looked for only where the plasmon lies under 5 eV.", "At 633 nm, depending on the polarisation, it reflects 34% along a, 41% along b and 35% along c, a contrast of 7 points.", "The absorption of a small sphere of it in water has no strong, clear peak between 0.5 and 5 eV, but rises to 50 μm² per μm³ by 5 eV. The sphere's plasmon needs ε₁ near −3.5 and a small ε₂.", "From 3.64 eV to 7.78 eV, ε₁ is negative for one polarisation and positive for another, and that is the widest of several such stretches. But to count as hyperbolic it has to be larger in size than ε₂ in both, and no such range is 0.05 eV wide. Within that stretch it comes nearest at 6.25 eV, where ε is 2.3 + 7.9i along a, −0.96 + 7.6i along b and −2.0 + 7.2i along c."]}, "run_times": {"this_property": ["r²SCAN+rVV10 single point with independent-particle optics (26 atoms, 84 k-points, 227 empty bands): 2.2 h on 16 vCPUs (AMD EPYC)."]}}